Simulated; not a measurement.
{"material": "amorphous Ge₂₂As₁₄Se₅₃Te₁₁", "nominal_atomic_percent": {"As": 14.0, "Ge": 22.0, "Se": 53.0, "Te": 11.0}, "how_its_cells_were_made": "A learned potential (a NEP) cooled 6 melts of about 100 atoms (starting temperature 1200 K) at 0.7 K/ps, under 0.3 GPa, and another, PET-MAD, annealed them. VASP, in r²SCAN+rVV10 without spin, then relaxed each glass's atoms and volume at 0 K. The melts were cooled under a load, which was chosen to bring six trial glasses near their measured densities. So fast a quench leaves more disorder than a real glass has, and the composition may really crystallise or unmix.", "cell": "Number 6 of 6. One cell's values scatter about the glass's.", "atoms_in_the_cell": {"As": 14, "Ge": 22, "Se": 53, "Te": 11}, "structure": {"method": "A learned potential's quench, last relaxed in r²SCAN+rVV10 by our DFT code.", "cubic_cell_side_angstrom": 14.527, "positions_angstrom": {"As": [[8.69, 5.9, 14.37], [11.85, 0.32, 10.69], [4.88, 3.48, 0.74], [10.04, 3.06, 12.87], [12.92, 2.21, 0.83], [10.29, 7.99, 2.46], [9.34, 13.43, 2.87], [8.21, 5.39, 10.57], [0.26, 6.53, 5.17], [13.99, 13.48, 10.6], [14.33, 0.26, 8.53], [0.06, 7.9, 0.31], [9.03, 4.72, 3.17], [4.99, 5.93, 13.25]], "Ge": [[11.5, 0.65, 5.13], [5.35, 11.87, 10.47], [11.78, 11.07, 1.79], [2.34, 12.17, 2.64], [12.74, 8.68, 10.92], [5.43, 2.72, 8.69], [13.95, 3.0, 5.23], [8.13, 10.56, 5.53], [2.83, 9.47, 0.37], [0.4, 13.63, 5.35], [2.96, 0.09, 10.2], [5.82, 11.79, 3.15], [8.3, 13.01, 5.09], [1.87, 5.31, 6.53], [8.99, 7.54, 7.45], [14.23, 7.13, 8.67], [1.54, 4.29, 0.27], [6.49, 9.93, 7.36], [10.97, 10.49, 12.8], [5.16, 9.47, 12.4], [5.39, 6.37, 6.93], [4.82, 0.27, 1.58]], "Se": [[7.58, 6.24, 2.14], [1.82, 8.24, 13.13], [12.43, 2.96, 13.1], [12.53, 8.94, 2.64], [5.28, 7.38, 11.35], [10.07, 12.54, 12.0], [5.97, 13.45, 4.84], [1.09, 3.06, 6.9], [3.45, 10.62, 11.17], [5.05, 14.1, 11.25], [7.75, 8.84, 9.0], [11.66, 3.08, 5.74], [9.13, 3.6, 0.61], [5.19, 9.25, 0.24], [3.95, 5.32, 5.36], [4.52, 8.61, 7.1], [2.88, 14.44, 2.95], [14.2, 0.94, 3.95], [10.75, 7.04, 0.29], [0.35, 11.73, 3.91], [10.19, 5.3, 12.08], [5.42, 5.14, 9.04], [2.62, 13.85, 6.27], [2.23, 11.78, 0.29], [13.68, 9.44, 8.88], [7.51, 6.4, 5.86], [14.06, 5.57, 0.28], [2.0, 6.5, 8.58], [12.4, 1.74, 8.9], [5.9, 12.1, 8.18], [13.42, 12.37, 0.62], [13.37, 13.08, 7.06], [0.72, 2.03, 0.28], [1.15, 0.35, 11.73], [3.82, 10.64, 3.66], [9.87, 10.71, 0.41], [10.38, 6.26, 8.76], [13.0, 6.27, 6.8], [11.19, 12.18, 3.8], [13.33, 10.22, 12.67], [10.37, 8.77, 11.25], [7.0, 10.86, 11.83], [14.36, 4.74, 3.66], [13.57, 6.46, 10.86], [10.12, 1.13, 3.12], [10.94, 5.98, 3.69], [5.95, 12.8, 1.0], [3.05, 4.29, 2.1], [5.47, 1.98, 6.46], [4.13, 1.44, 14.16], [7.41, 10.05, 3.29], [8.92, 3.53, 9.22], [3.22, 2.33, 9.46]], "Te": [[6.11, 2.18, 2.71], [7.4, 1.6, 10.02], [9.1, 0.09, 6.99], [2.88, 4.45, 12.57], [12.27, 14.43, 14.19], [10.29, 9.2, 5.93], [7.9, 2.27, 5.79], [2.18, 12.74, 8.53], [6.5, 3.99, 12.23], [10.87, 12.6, 9.58], [1.74, 8.29, 2.35]]}}, "density": {"method": "The volume that VASP's r²SCAN+rVV10 gave after the learned potential's quench.", "known_error": "It was about 4% under the measured density in 32 chalcogenide glasses and films.", "g_per_cm3": 4.46}, "thermal_conductivity": {"method": "Calculated by the harmonic theory of Allen and Feldman, in r²SCAN+rVV10 without spin, by our plane-wave PAW DFT code. That relaxed the cell's atoms again at its volume, to 0.003 eV/Å, and found its force constants by perturbation theory, at 300 eV and Γ. They were interpolated to 4×4×4 wavevectors, with the long-ranged forces of the Born charges. A mode's diffusivity sums its couplings to the others by the heat flux, and we gave that sum's delta function a Gaussian's standard deviation of 0.37 meV, which is four spacings of the lower half of the modes. The modes have Bose–Einstein statistics, and the structure is frozen at every temperature. Anharmonicity, the long free paths of sound waves, any electrons' heat and a film's interfaces are left out.", "known_error": "It usually reads low, and it failed its check on changes. For about 35 chalcogenide glasses and films at room temperature, it gave a median of about 0.75 of the measured value, and 0.6 to 1.15 for eight in ten. Most bulk selenides read about 0.7, as did Ge₂Sb₂Te₅, the best-measured film, while one laboratory's films and two Te-rich glasses mostly read high. It followed the changes among bulk Ge–Ga–Se glasses, but among like tellurides it did worse than assuming none. Other temperatures are unchecked, and many such glasses soften or crystallise below 600 K.", "at_300_k_w_per_m_k": 0.137, "along_x_y_and_z_at_300_k_w_per_m_k": [0.126, 0.155, 0.131], "by_temperature_w_per_m_k": {"100 K": 0.123, "150 K": 0.131, "200 K": 0.135, "250 K": 0.136, "300 K": 0.137, "400 K": 0.138, "500 K": 0.139, "600 K": 0.139}}, "dielectric_response": {"method": "Perturbation theory in r²SCAN+rVV10 by our DFT code, on one shifted k-point, with the ions' part from the harmonic modes at Γ. One soft mode can dominate that part in a cell.", "known_error": "These weren't checked against measurements, and defect levels in a quenched cell's gap can inflate them. In 99 chalcogenide cells the electronic constant was a median 6% above that of a method in VASP, and the static one 9%. In this cell, the program warned that the k-points may be too few for this response.", "electronic_dielectric_constant": 8.17, "static_dielectric_constant": 12.3, "mean_born_charges_e": {"As": 1.51, "Ge": 2.37, "Se": -1.29, "Te": -0.45}}, "run_times": ["r²SCAN+rVV10 relaxation, perturbation theory with a field and Allen–Feldman sums in our DFT code (100 atoms): 1,198 s on 16 vCPUs (AMD EPYC)."]}